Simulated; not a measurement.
{"formula": "Rb4H4Te2O10·10H2O", "space_group": "P-1", "property": "band gap", "method": {"name": "HSE06, without phonons or spin–orbit coupling, but for the values that name the coupling", "program": "dft"}, "notes": ["HSE06's band edges were sought on its k-mesh, at points where the ground state's bands lie at or near their edges, and where its own levels pointed to a narrower gap. So a place that symmetry doesn't fix is usually taken from those bands, and is only rough.", "The change that spin–orbit coupling makes to the gap is from HSE06 made self-consistent with it.", "Coordinates of k are in the reciprocal axes of the conventional cell."], "structure": {"cell": {"a": 7.071, "b": 8.3, "c": 9.348, "alpha": 101.89, "beta": 98.27, "gamma": 94.76}, "sites": [["Rb", "2i", 0.0564, 0.0434, 0.2056], ["Rb", "2i", 0.4406, 0.6328, 0.7095], ["H", "2i", 0.0047, 0.5579, 0.1834], ["H", "2i", 0.086, 0.8568, 0.5012], ["H", "2i", 0.0974, 0.4525, 0.3734], ["H", "2i", 0.1079, 0.3553, 0.696], ["H", "2i", 0.1781, 0.3326, 0.4739], ["H", "2i", 0.2089, 0.3654, 0.032], ["H", "2i", 0.2111, 0.6594, 0.0202], ["H", "2i", 0.2811, 0.2073, 0.9425], ["H", "2i", 0.3086, 0.642, 0.1752], ["H", "2i", 0.3329, 0.9345, 0.9133], ["H", "2i", 0.3612, 0.736, 0.41], ["H", "2i", 0.4103, 0.8862, 0.0624], ["Te", "2i", 0.368, 0.0718, 0.6105], ["O", "2i", 0.0797, 0.4648, 0.7473], ["O", "2i", 0.1486, 0.1772, 0.5803], ["O", "2i", 0.2091, 0.5877, 0.0903], ["O", "2i", 0.2142, 0.4113, 0.4147], ["O", "2i", 0.2176, 0.8497, 0.5513], ["O", "2i", 0.2157, 0.2474, 0.0266], ["O", "2i", 0.2983, 0.8649, 0.9816], ["O", "2i", 0.3812, 0.0749, 0.8107], ["O", "2i", 0.4048, 0.0526, 0.3997], ["O", "2i", 0.4578, 0.7175, 0.3448]], "relaxed_in": "r²SCAN", "starting_structure": "a calculated one from the Materials Project"}, "values": {"band_gap_eV": 5.2, "gap_type": "indirect, but nearly direct", "valence_top_at": "near k = (−0.28, 0.18, 0.42)", "conduction_bottom_at": "Γ", "least_direct_gap_eV": 5.21, "least_direct_gap_at": "Γ", "band_gap_with_spin_orbit_eV": 5.2, "least_direct_gap_with_spin_orbit_eV": 5.22}, "ground_state": {"method": "r²SCAN", "program": "dft", "energy_above_hull_meV_per_atom": 0, "band_gap_eV": 4.04, "band_gap_with_spin_orbit_eV": 4.04, "magnetic_order": "none"}, "notes_on_the_results": {"on_the_method": {"known_error": "In our tests on crystals other than halides to which it gave 4 to 6 eV, HSE06 missed 14 measured band gaps by 0.4 eV on average, nearly always too narrow, and 28 edges of absorption by as much, either way."}}, "run_times": {"this_property": ["HSE06 single point with band energies, 2 runs (50 atoms): 23 s (8 k-points, bands at 1 k-point) and 55 s (12 k-points, bands at 7 k-points) on 16 vCPUs (AMD EPYC).", "HSE06+SOC single point with band energies (50 atoms, 8 k-points, bands at 1 k-point): 2.2 min on 32 vCPUs (AMD EPYC).", "Together these used 93 vCPU-minutes."]}}